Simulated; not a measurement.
{"formula": "CsMgTiI6", "space_group": "C2", "property": "Bader charges", "method": {"name": "r²SCAN+U+rVV10 (U = 1.4 eV on Ti), with Bader's analysis of the density", "program": "our DFT code", "known_error": "In our tests on over 100 crystals, our DFT code's and VASP's mean charges of an element differed by 0.01 e in the median, and by about 0.3 e at most, in perchlorates, where our DFT code's match a calculation with all the electrons."}, "notes": ["A Bader charge is not an oxidation state: in a salt it's usually smaller, and in an alloy it also counts how the atoms share the space.", "Our own script averages the atoms' charges, and gives any maximum of the density on a bond between two like atoms of a non-metal or metalloid to those atoms.", "The values leave out spin–orbit coupling.", "The remaining notes are on the crystal's structure and ground state.", "The crystal's structure is within 0.1 Å of space group P312.", "In our tests on five chlorides and bromides, the gap in r²SCAN with a U was up to 1.5 eV too narrow.", "r²SCAN+U+rVV10 can choose the wrong magnetic order, or give one to a crystal that really has none.", "A U can give moments to a compound with one d electron that really has none, as it does the metal SrVO₃, and VO₂, whose ions really pair.", "With a U, an order of the d orbitals can distort a crystal far more than it really does."], "caution": "The crystal's structure or ground state is in some doubt; see the notes after the results.", "structure": {"cell": {"a": 7.385, "b": 12.724, "c": 8.623, "beta": 90.38}, "sites": [["Cs", "2a", 0, 0, 0], ["Mg", "2b", 0, 0.3303, 0.5], ["Ti", "2b", 0, 0.6673, 0.5], ["I", "4c", 0.1387, 0.5029, 0.6882], ["I", "4c", 0.1765, 0.8165, 0.6896], ["I", "4c", 0.1895, 0.1804, 0.6932]], "relaxed_in": "r²SCAN+U+rVV10 (U = 1.4 eV on Ti)", "starting_structure": "a calculated one from the Alexandria database"}, "values": {"mean_charges_e": {"Cs": 0.85, "Mg": 1.68, "Ti": 1.66, "I": -0.7}, "mean_basin_volumes_Å3": {"Cs": 40.6, "Mg": 6.5, "Ti": 11.7, "I": 50.5}}, "ground_state": {"method": "r²SCAN+U+rVV10", "program": "our DFT code", "energy_above_hull_meV_per_atom": 61, "magnetic_order": "ferromagnetic", "kind_of_order_is_decided_in_this_method": false}, "notes_on_the_results": {"notes": ["The basins leave out 11% of the cell, where the density is under 0.001 electrons per bohr³.", "The remaining notes are on the crystal's structure and ground state.", "The crystal's relaxation began in space group P312 with 9 atoms in the primitive cell, and didn't keep that symmetry.", "The magnetic order is undecided, since the lowest states are too close to rank with confidence. The spins lie 7.4 Å or more apart and hardly couple, so they would be paramagnetic at all but the lowest temperatures.", "The gap depends on the order: in r²SCAN+U+rVV10 and on the same k-points, another state, with opposed spins and no net moment, has a gap that is 0.14 eV wider."]}, "run_times": {"this_property": ["Our DFT code, r²SCAN+U+rVV10 single point with Bader charges (9 atoms, 128 k-points, spin-polarised): 58 s on 16 vCPUs (Intel Xeon)."]}}